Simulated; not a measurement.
{"formula": "LaCu3Mn4O12", "space_group": "Im-3", "property": "magnetocrystalline anisotropy and orbital moments", "method": {"name": "r²SCAN with spin–orbit coupling, by second variation with a local stand-in for r²SCAN's exchange–correlation kernel in the spins' response", "program": "dft", "known_error": "On 20 ferromagnetic metals in our tests, given their measured structures and orders, it had the measured easy direction for 15 and the anisotropy constant within a factor of two for 10, but another order can reverse its sign."}, "notes": ["The finest k-mesh has 216 points, with 114 empty bands and a smearing of 0.1 eV.", "In the calculated order, spins are opposed in all of the Cu–Mn pairs at 3.17 Å and in none of the Cu–Cu pairs at 3.66 Å. The real crystal's pattern can be another.", "The remaining notes are on the crystal's structure and ground state.", "r²SCAN+U can choose the wrong magnetic order, or give one to a crystal that really has none."], "caution": "The crystal's structure or ground state is in some doubt; see the notes after the results.", "structure": {"cell": {"a": 7.321}, "sites": [["La", "2a", 0, 0, 0], ["Cu", "6b", 0, 0.5, 0.5], ["Mn", "8c", 0.25, 0.25, 0.25], ["O", "24g", 0, 0.1822, 0.302]], "relaxed_in": "r²SCAN+U (U = 3 eV on Cu and 1.7 eV on Mn)", "starting_structure": "a calculated one from the Alexandria database"}, "values": {"anisotropy_constant_MJ_per_m3": null}, "ground_state": {"method": "r²SCAN+U", "program": "dft", "energy_above_hull_meV_per_atom": 0, "magnetic_order": "ferrimagnetic"}, "notes_on_the_results": {"notes": ["None of the figures below is given as a value, since it is an oxide or a halide that comes out as a metal, which is often false and then spoils the anisotropy.", "Spin–orbit coupling is added to the collinear state by second variation. In r²SCAN the spin moments within atomic spheres are Cu −0.62, Mn 2.74, O −0.05 μB. This calculation leaves out the U, so its moments and gap differ from the ground state's. The net spin moment gives μ₀M = 0.59 T.", "Orbital moments within atomic spheres, in second variation, with the spins along a, and positive where parallel to the atom's spin: Cu 0.042; Mn −0.013 μB.", "The remaining notes are on the crystal's structure and ground state.", "The crystal comes out as a metal with its U, which suits insulators: a U favours moments, and an order of charges or orbitals that would open a gap can be missed."]}, "run_times": {"this_property": ["r²SCAN single point with force-theorem magnetic anisotropy (20 atoms, 6×6×6 k-mesh, spin-polarised): 38 s on 16 vCPUs (AMD EPYC)."]}}